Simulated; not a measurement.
{"formula": "SbS24I3", "space_group": "R3m", "property": "band gap", "method": {"name": "HSE06, without phonons or spin–orbit coupling, but for the values that name the coupling", "program": "dft", "known_error": ""}, "notes": ["The change that spin–orbit coupling makes to the gap is from HSE06 made self-consistent with it.", "Coordinates of k are in the reciprocal axes of the conventional cell."], "structure": {"cell": {"a": 24.837, "c": 4.33}, "sites": [["Sb", "3a", 0, 0, 0.0201], ["S", "9b", 0.0914, 0.9086, 0.0435], ["S", "9b", 0.2005, 0.7995, 0.0712], ["S", "18c", 0.039, 0.2131, 0.2747], ["S", "18c", 0.0407, 0.4247, 0.7301], ["S", "18c", 0.1175, 0.3681, 0.3007], ["I", "9b", 0.2777, 0.7223, 0.3591]], "relaxed_in": "r²SCAN+rVV10", "starting_structure": "a measured one from the Crystallography Open Database"}, "values": {"band_gap_eV": 3.21, "gap_type": "direct", "valence_top_at": "zone-boundary point k = (0, 1, 0.5)", "conduction_bottom_at": "zone-boundary point k = (0, 1, 0.5)", "least_direct_gap_eV": 3.21, "band_gap_with_spin_orbit_eV": 3.11, "gap_type_with_spin_orbit": "indirect, but nearly direct", "least_direct_gap_with_spin_orbit_eV": 3.13}, "measured": ["Measured: band gap 2.52 eV."], "ground_state": {"method": "r²SCAN+rVV10", "program": "dft", "energy_above_hull_meV_per_atom": 3, "band_gap_eV": 2.47, "band_gap_with_spin_orbit_eV": 2.43, "magnetic_order": "none"}, "notes_on_the_results": {"notes": ["The valence bands are as high at the zone-boundary point k = (0.5, 0, 0.5), to within 0.01 eV."]}, "run_times": {"this_property": ["HSE06 single point with band energies (28 atoms, 28 k-points, bands at 4 k-points): 2.8 min on 32 vCPUs (Intel Xeon).", "HSE06 single point with band energies (28 atoms, 5 k-points, bands at 2 k-points): 52 s on 16 vCPUs (Intel Xeon).", "HSE06+SOC single point with band energies (28 atoms, 5 k-points, bands at 2 k-points): 4.7 min on 32 vCPUs (Intel Xeon).", "Together these used 4.2 vCPU-hours."]}}